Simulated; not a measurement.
{"formula": "C10H8Ag3ClN2O4S2", "space_group": "C2/c", "property": "band gap", "method": {"name": "HSE06, without phonons or spin–orbit coupling, but for the values that name the coupling", "program": "dft", "known_error": "In our tests on 80 compounds of Cu or Ag, HSE06 missed the measured gap by 0.35 eV on average, and was usually too narrow."}, "notes": ["HSE06's band edges were sought on its k-mesh, at points where the ground state's bands lie at or near their edges, and where its own levels pointed to a narrower gap. So a place that symmetry doesn't fix is usually taken from those bands, and is only rough.", "Coordinates of k are in the reciprocal axes of the conventional cell."], "structure": {"cell": {"a": 9.81, "b": 23.28, "c": 6.771, "beta": 113.69}, "sites": [["Ag", "4e", 0, 0.0551, 0.25], ["Ag", "8f", 0.123, 0.4674, 0.1436], ["C", "8f", -0.0044, 0.2835, 0.5178], ["C", "8f", 0.0748, 0.3361, 0.0404], ["C", "8f", 0.1497, 0.3843, 0.5637], ["C", "8f", 0.1504, 0.2825, 0.6103], ["C", "8f", 0.2291, 0.3332, 0.6348], ["O", "8f", 0.0557, 0.1481, 0.6236], ["O", "8f", 0.1197, 0.0761, 0.8944], ["N", "8f", 0.0002, 0.3855, 0.4829], ["H", "8f", 0.0675, 0.2443, 1.0006], ["H", "8f", 0.1503, 0.166, 0.2958], ["H", "8f", 0.1951, 0.3401, 0.1078], ["H", "8f", 0.2082, 0.2421, 0.6621], ["S", "8f", 0.2383, 0.4493, 0.5556], ["Cl", "4e", 0, 0.8879, 0.25]], "relaxed_in": "r²SCAN+rVV10", "starting_structure": "a measured one from the Crystallography Open Database"}, "values": {"band_gap_eV": 3.12, "gap_type": "indirect", "valence_top_at": "zone-boundary point k = (0.5, 0.5, 0)", "conduction_bottom_at": "near k = (0.25, 0, 0.3)", "least_direct_gap_eV": 3.21, "least_direct_gap_at": "near k = (0.37, 0, 0.11)", "band_gap_with_spin_orbit_eV": 3.11}, "ground_state": {"method": "r²SCAN+rVV10", "program": "dft", "energy_above_hull_meV_per_atom": 508, "band_gap_eV": 2.29, "magnetic_order": "none"}, "notes_on_the_results": {"notes": ["The gap with spin–orbit coupling is HSE06's, less the 0.01 eV that the coupling takes from the gap in r²SCAN on this structure.", "The remaining notes are on the crystal's structure and ground state.", "Its volume ends 7% smaller and its cell's c ends 6% shorter than in the measured structure from which it began. The calculation leaves out thermal and zero-point expansion."]}, "run_times": {"this_property": ["HSE06 single point with band energies (60 atoms, 15 k-points, bands at 7 k-points): 45 s on 32 vCPUs (AMD EPYC).", "r²SCAN single point, 2 runs (60 atoms): 10 s (15 k-points) and 18 s (63 k-points) on 16 vCPUs (AMD EPYC).", "r²SCAN single point with band energies, 3 runs (60 atoms, 15 k-points): from 22 s (bands at 30 k-points) to 35 s (bands at 59 k-points) on 16 vCPUs (AMD EPYC), summing to 88 s.", "r²SCAN+SOC single point with band energies (60 atoms, 15 k-points, with a search for the band edges over many further k-points): 49 s on 16 vCPUs (AMD EPYC).", "Together these used 68 vCPU-minutes.", "Of these, the runs added for a study of the band edges with spin–orbit coupling (methods run: r²SCAN, r²SCAN+SOC) used 44 vCPU-minutes.", "A calculation may also rest on runs that weren't added for it."]}}